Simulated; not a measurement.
{"formula": "ScIrGa3", "space_group": "Pm-3m", "property": "optical response and colour of a metal", "method": {"name": "r²SCAN", "program": "dft", "known_error": "In our tests on 21 metals, its reflectance near 633 nm missed the measured one by 4 percentage points in the median, but by 19 to 28 in copper, TiN and AuAl₂, and in an earlier test by 38 in VN."}, "notes": ["The spectrum is that of independent particles, without local fields or spin–orbit coupling. The free electrons' damping isn't calculated, but taken as 0.1 eV. The transitions between bands are smeared by 0.1 eV, and their lifetimes, which would smooth peaks and dips, are left out.", "A reflectance is a flat surface's at normal incidence, and the colour is that of its mirror reflection in daylight. They and ε are means over polarisations. The film is free-standing and has that mean ε, and the sunlight is AM1.5G. The sphere is far smaller than the wavelength, and a value for a range is a mean over photon energy. The dip is the lowest clear local minimum from 390 to 750 nm, and its place is only rough.", "The lowest plasmon is taken as the first energy at which ε₁ rises through zero with an ε₂ under 2, or under 5 if that zero is sharp. The strongest peak of energy loss can lie far higher. Over 8 eV ε₁ often grazes zero, so the plasmon can be many eV wide, and another zero could have counted. Its energy hasn't been tested against measurement."], "values": {"unscreened_plasma_energy_of_free_electrons_eV": 3.01, "lowest_plasmon_eV": 16.88, "interband_onset_eV": null, "reflectance_percent": {"450 nm": 48, "550 nm": 50, "633 nm": 48, "650 nm": 48}, "permittivity_at_633_nm": {"ε1": 5.9, "ε2": 18}, "dip_in_reflectance": {"wavelength_nm": 410, "reflectance_percent": 44}, "interband_ε2": {"0.5 eV": 65, "0.75 eV": 44, "1 eV": 27, "1.25 eV": 23, "1.5 eV": 21, "2 eV": 18, "3 eV": 14, "5 eV": 12}, "colour_CIELAB": {"L*": 75, "a*": -2, "b*": 1, "C*": 2}, "sunlight_absorbed_by_an_opaque_piece_percent": 47, "daylight_through_a_10_nm_film_percent": 24, "absorption_of_a_small_sphere_in_water_um2_per_um3": {"400 to 700 nm": 13, "700 to 1350 nm": 5.8}, "mean_interband_ε2_from_800_to_2500_nm": 34}, "structure": {"cell": {"a": 6.228}, "sites": [["Sc", "3c", 0, 0.5, 0.5], ["Ir", "3d", 0.5, 0, 0], ["Ga", "1b", 0.5, 0.5, 0.5], ["Ga", "8g", 0.2181, 0.2181, 0.2181]], "relaxed_in": "r²SCAN", "starting_structure": "a calculated one from the Alexandria database"}, "ground_state": {"method": "r²SCAN", "program": "dft", "energy_above_hull_meV_per_atom": 20, "magnetic_order": "none"}, "notes_on_the_results": {"notes": ["The mean ε₁ first rises through zero at 1.07 eV, but with an ε₂ of 26 that is too damped to count as a plasmon. The lowest zero that is sharp, or has little loss, is the plasmon at 16.88 eV.", "The mean ε₂ of the transitions between bands is already over 1 at 0.3 eV, the lowest energy that is looked at, so no onset is given. A clear window, in which it stays under 1 just above the plasmon, is looked for only where the plasmon lies under 5 eV.", "The absorption of a small sphere of it in water has no strong, clear peak between 0.5 and 5 eV, but rises to 43 μm² per μm³ by 5 eV. The sphere's plasmon needs ε₁ near −3.5 and a small ε₂."]}, "run_times": {"this_property": ["r²SCAN single point with independent-particle optics (15 atoms, 256 k-points, 204 bands, k·p interpolation between the k-points): 1.9 min on 4 vCPUs (AMD EPYC)."]}}